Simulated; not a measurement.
{"formula": "BaCa2Ir", "space_group": "Cmcm", "property": "Mössbauer parameters", "of": {"nucleus": "193Ir"}, "method": {"name": "r²SCAN+rVV10", "program": "dft", "known_error": "These runs use's own PAW data, which differ from the ground state's."}, "notes": ["Spin–orbit coupling is left out, which can move the gradients at and beside Ir. In our tests it moved some heavy elements' by next to nothing, and Bi's in Bi₂Se₃ by over half."], "structure": {"cell": {"a": 4.215, "b": 13.174, "c": 9.417}, "sites": [["Ba", "4c", 0, 0.0773, 0.25], ["Ca", "8f", 0, 0.3386, 0.0712], ["Ir", "4c", 0, 0.7481, 0.25]], "relaxed_in": "r²SCAN+rVV10", "starting_structure": "a calculated one from the Alexandria database"}, "values": {"sites": {"Ir": {"isomer_shift_mm_per_s": 2.25, "quadrupole_splitting_mm_per_s": -2.23, "Vzz_1e21_V_per_m2": -14.0, "asymmetry": 0.46, "Vzz_axis": "along c"}}}, "ground_state": {"method": "r²SCAN+rVV10", "program": "dft", "energy_above_hull_meV_per_atom": 44, "magnetic_order": null}, "notes_on_the_results": {"notes": ["The parameters are for atoms at rest. Velocities are for the γ ray of 73 keV. The splitting has the sign of eQVzz, for the ground level's tabulated quadrupole moment Q of +751 mb (Stone, IAEA, INDC(NDS)-0833, 2021).", "By Löwdin's projections in the DFT code, Ir's d orbitals hold 8.38 electrons, and dxy + dx²−y² − (dxz + dyz)/2 − dz² is +0.02, with z along the axis of Vzz. These counts move charge from anions to cations, so they compare only between sites with like neighbours, and to about 0.03 electron. A positive imbalance makes Vzz more positive, but uneven p orbitals, which aren't counted, often outweigh it.", "The isomer shift is against Ir metal, from the density at the nucleus by a straight line that is fitted to the measured shifts of 7 sites. So few sites make the known error itself unsure, and five of them are complex ions, which we calculated in salts of our own choice."]}, "run_times": {"this_property": ["r²SCAN+rVV10 single point with electric field gradients (8 atoms, 1,600 k-points): 1.8 min on 4 vCPUs (Intel Xeon).", "r²SCAN+rVV10 single point with electric field gradients on a coarser k-mesh as a check (8 atoms, 750 k-points): 36 s on 4 vCPUs (Intel Xeon).", "r²SCAN+rVV10 single point (8 atoms, 400 k-points): 13 s on 16 vCPUs (AMD EPYC).", "Together these used 13 vCPU-minutes."]}}